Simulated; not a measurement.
{"formula": "Ta2Mo2O11", "space_group": "R-3m", "property": "phonon spectrum", "method": {"name": "harmonic phonons by finite displacements in r²SCAN+rVV10", "program": "Our DFT code for the forces and phonopy 4.13 for the interpolation, with our own scripts for the force constants and sums", "known_error": "In our tests of r²SCAN, 11 of 136 crystals with a measured structure had an imaginary mode, and in 7 crystals whose lowest mode was at 20i to 73i cm⁻¹, VASP's lay within 9 cm⁻¹ of it."}, "notes": ["The force constants are from frozen waves at 4 distinct wavevectors, on a superlattice that is at least 11 Å across.", "The LO–TO splitting is from Born charges and ε∞ found by perturbation theory in our DFT code with r²SCAN.", "The zone's boundary is listed only where a wave doubles the cell.", "The dispersion's lines are in the reciprocal axes of the conventional cell, and run from Γ up to the wave that doubles the primitive cell. A point with * is interpolated, which is least sure for the lowest branches, and can make a real mode imaginary. At ζ = 0 the longitudinal modes have their shift for that direction.", "A negative frequency is an imaginary one.", "Wavevectors q are in the reciprocal axes of the conventional cell.", "The values leave out spin–orbit coupling.", "The remaining notes are on the crystal's structure and ground state.", "In a wide-gap oxide of Ti, V, Nb, Ta, Mo or W, the gap in r²SCAN+rVV10 is typically 0 to 15% below the measured edge of absorption, by our tests.", "With spin–orbit coupling a gap in r²SCAN+rVV10 is usually too narrow, so it needn't be nearer the real one than the gap without."], "caution": "Some of these results are doubtful; see the notes after them.", "values": {"has_imaginary_modes": true, "most_imaginary_frequency_cm-1": -39, "most_imaginary_at": "q = (0, 0, 3/2)", "highest_frequency_cm-1": 1061, "optical_frequencies_at_gamma_cm-1": [-28, -28, 48, 82, 82, 132, 136, 136, 153, 168, 168, 174, 174, 177, 196, 239, 239, 246, 267, 267, 311, 321, 321, 341, 341, 368, 368, 380, 382, 382, 382, 631, 631, 762, 762, 766, 766, 837, 970, 1007, 1021, 1061], "frequencies_at_zone_boundary_cm-1": {"q = (0, 0, 3/2)": [-39, -39, 28, 28, 36, 49, 77, 77, 131, 135, 135, 139, 153, 153, 177, 200, 200, 212, 238, 238, 246, 254, 254, 322, 322, 349, 349, 368, 368, 371, 379, 379, 382, 383, 631, 631, 763, 763, 765, 765, 966, 988, 1015, 1028, 1060], "q = (0, 1/2, 1)": [-21, 54, 54, 83, 93, 125, 132, 135, 141, 160, 167, 170, 178, 185, 189, 198, 231, 237, 239, 255, 263, 265, 265, 288, 300, 300, 325, 333, 344, 351, 356, 376, 378, 387, 636, 693, 731, 769, 773, 908, 927, 997, 1002, 1034, 1048], "q = (1/2, 0, 1/2)": [-7, 49, 62, 72, 84, 134, 136, 140, 145, 156, 157, 165, 180, 181, 199, 199, 228, 234, 237, 255, 263, 265, 276, 286, 288, 299, 324, 340, 351, 354, 361, 373, 373, 382, 636, 696, 735, 768, 774, 913, 924, 997, 1000, 1035, 1046]}, "dispersion_cm-1": {"(ζ, 0, 0)": {"ζ = 0": [-28, -25, 0, 0, 0, 48, 82, 82, 131, 136, 153, 168, 168, 174, 174, 177, 196, 227, 239, 239, 246, 267, 311, 319, 321, 321, 341, 341, 368, 368, 380, 381, 381, 382, 631, 701, 762, 766, 766, 837, 970, 980, 1007, 1021, 1061], "ζ = 3/4*": [-11, 24, 45, 68, 80, 91, 107, 128, 134, 142, 155, 161, 165, 179, 185, 193, 213, 219, 237, 238, 254, 254, 289, 295, 307, 335, 340, 341, 360, 364, 372, 374, 378, 385, 633, 688, 753, 766, 770, 832, 953, 991, 1007, 1034, 1055], "ζ = 1*": [-36, -36, 24, 24, 31, 49, 78, 78, 131, 136, 136, 143, 154, 154, 177, 196, 196, 210, 238, 238, 246, 257, 257, 322, 322, 346, 346, 369, 369, 372, 379, 379, 381, 383, 631, 631, 763, 763, 766, 766, 967, 987, 1015, 1027, 1060], "ζ = 3/2": [-21, 54, 54, 83, 93, 125, 132, 135, 141, 160, 167, 170, 178, 185, 189, 198, 231, 237, 239, 255, 263, 265, 265, 288, 300, 300, 325, 333, 344, 351, 356, 376, 378, 387, 636, 693, 731, 769, 773, 908, 927, 997, 1002, 1034, 1048]}, "(ζ, ζ, 0)": {"ζ = 0": [-28, -25, 0, 0, 0, 48, 82, 82, 131, 136, 153, 168, 168, 174, 174, 177, 196, 227, 239, 239, 246, 267, 311, 319, 321, 321, 341, 341, 368, 368, 380, 381, 381, 382, 631, 701, 762, 766, 766, 837, 970, 980, 1007, 1021, 1061], "ζ = 1/3*": [61, 62, 83, 109, 114, 130, 134, 138, 140, 154, 158, 178, 180, 185, 201, 215, 218, 244, 247, 248, 258, 260, 263, 279, 291, 301, 316, 333, 344, 357, 363, 363, 379, 380, 634, 712, 712, 771, 771, 921, 925, 1000, 1000, 1034, 1040], "ζ = 1/2": [-21, 54, 54, 83, 93, 125, 132, 135, 141, 160, 167, 170, 178, 185, 189, 198, 231, 237, 239, 255, 263, 265, 265, 288, 300, 300, 325, 333, 344, 351, 356, 376, 378, 387, 636, 693, 731, 769, 773, 908, 927, 997, 1002, 1034, 1048]}, "(0, 0, ζ)": {"ζ = 0": [-28, -28, 0, 0, 0, 48, 82, 82, 131, 136, 136, 153, 168, 168, 174, 174, 177, 204, 239, 239, 246, 267, 267, 321, 321, 341, 341, 368, 368, 373, 380, 381, 381, 383, 631, 631, 762, 762, 766, 766, 970, 986, 1018, 1021, 1061], "ζ = 3/4*": [-33, -33, 19, 19, 25, 49, 80, 80, 131, 136, 136, 146, 156, 156, 177, 191, 191, 208, 238, 238, 246, 260, 260, 322, 322, 344, 344, 369, 369, 372, 380, 380, 381, 383, 631, 631, 762, 762, 766, 766, 968, 987, 1016, 1025, 1061], "ζ = 3/2": [-39, -39, 28, 28, 36, 49, 77, 77, 131, 135, 135, 139, 153, 153, 177, 200, 200, 212, 238, 238, 246, 254, 254, 322, 322, 349, 349, 368, 368, 371, 379, 379, 382, 383, 631, 631, 763, 763, 765, 765, 966, 988, 1015, 1028, 1060]}}, "density_of_states": {"bin_width_cm-1": 100, "percent_of_modes": [11, 23, 20, 21, 0, 0, 4, 7, 1, 5, 7], "percent_imaginary": 0.7}, "mean_frequency_cm-1": null, "zero_point_energy_meV_per_atom": null, "vibrational_entropy_J_per_K_mol_atoms": null, "isochoric_heat_capacity_J_per_K_mol_atoms": null}, "structure": {"cell": {"a": 5.639, "c": 24.921}, "sites": [["Ta", "6c", 0, 0, 0.127], ["Mo", "6c", 0, 0, 0.3842], ["O", "6c", 0, 0, 0.3159], ["O", "9d", 0.5, 0, 0.5], ["O", "18h", 0.1615, 0.8385, 0.0751]], "relaxed_in": "r²SCAN+rVV10", "starting_structure": "a calculated one from the Materials Project"}, "ground_state": {"method": "r²SCAN+rVV10", "program": "our DFT code", "energy_above_hull_meV_per_atom": 16, "magnetic_order": "none"}, "notes_on_the_results": {"notes": ["There are imaginary modes at 4 of the 4 wavevectors that were calculated. The lowest calculated mode is 39i cm⁻¹ at q = (0, 0, 3/2). It has 86% of its kinetic energy on O and 11% on Ta. O moves furthest. So the crystal would distort at 0 K, unless zero-point motion prevents it. Heat can make such a structure stable, which harmonic phonons can't show.", "The optical frequencies at Γ are without the shift of the longitudinal modes, which takes none above the highest.", "The sums over the modes don't count as values, since they need every mode to be real. With every imaginary mode, which is 0.7% of all, taken as a real one of the same size, the sums over the zone give a mean frequency of 378 cm⁻¹, a zero-point energy of 70.4 meV per atom, and at 298 K an entropy of 22.4 and a heat capacity of 18.7 J/(K·mol of atoms). The lowest gap in the spectrum runs from 387 to 631 cm⁻¹."]}, "run_times": {"this_property": ["Our DFT code, r²SCAN+rVV10 single point (15 atoms, 128 k-points): 11 s on 4 vCPUs (AMD EPYC).", "Our DFT code, r²SCAN+rVV10 single point, 49 runs: from 11 s (15 atoms, 128 k-points) to 46 s (30 atoms, 64 k-points) on 16 vCPUs, summing to 17 min.", "Our DFT code, r²SCAN DFPT permittivity and Born charges with their ground state (15 atoms, 49 k-points, further k-points of its own for the field's response): 18 s on 4 vCPUs (AMD EPYC).", "phonopy, phonon spectrum and thermal properties from given force constants (15 atoms): 11 s on 4 vCPUs (Intel Xeon).", "phonopy, phonon density of states from given force constants (15 atoms): 5 s on 4 vCPUs (Intel Xeon).", "phonopy, phonon dispersion from given force constants (15 atoms): 2 s on 4 vCPUs (Intel Xeon).", "Together these used 4.6 vCPU-hours."]}}